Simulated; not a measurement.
{"formula": "CaAl9ZrO15(BO3)", "space_group": "P6_3/m", "property": "surface energy and band edges", "of": {"face": "(1 1 -2 0)", "termination": "half a plane of Ca2Zr2B2, with O at 0.21 Å beneath it as cut"}, "method": {"name": "r²SCAN on a slab, with HSE06 for the band edges that are marked so", "program": "dft", "known_error": "In our tests on ten faces, ionisation energies were on average 0.4 eV off in HSE06 and 0.8 in r²SCAN, and up to 1.1 and 1.7 too low (MgO), and seven faces' affinities 0.3 and 0.4 eV off on average, and up to 0.9 and 1.2; the surface energy is untested."}, "notes": ["The band edges are the crystal's own, and leave out the face's states in the gap.", "The cut leaves half of one plane on each side, and a face that ends in a whole plane can have very different values.", "The cut breaks 9.4 Al–O (1.85 to 2.04 Å), 6.3 Zr–O (2.13 to 2.60 Å), 4.7 Ca–O (2.40 Å) and 3.1 B–O (1.37 Å) bonds per nm², for the two new faces together.", "The slab is bare and stoichiometric. A learned potential (PET-OMat) chose its cut and starting positions, from which r²SCAN relaxed it, with its middle held. A reconstruction may have been missed.", "The remaining notes are on the crystal's structure and ground state.", "The gap in r²SCAN is typically 20 to 30% too narrow, by our tests."], "caution": "Some of these results are doubtful; see the notes after them.", "values": {"surface_energy_J_per_m2": 2.05, "ionisation_energy_eV": 6.59, "electron_affinity_eV": 1.14, "ionisation_energy_hse06_eV": 7.33, "electron_affinity_hse06_eV": 0.65, "gap_at_face_eV": 3.22, "filled_surface_states_above_valence_top_eV": 1.44, "empty_surface_states_below_conduction_bottom_eV": 0.8, "tensile_surface_stress_averaged_over_directions_N_per_m": 1.3, "outer_atoms_move_out_from_slab_middle_A": {"Ca": -0.11, "Zr": -0.37, "B": 0.02}}, "structure": {"cell": {"a": 8.723, "c": 8.463}, "sites": [["Ca", "2b", 0, 0, 0], ["Al", "6h", 0.005, 0.3371, 0.25], ["Al", "12i", 0.0182, 0.3614, 0.5782], ["Zr", "2c", "1/3", "2/3", 0.25], ["B", "2d", "2/3", "1/3", 0.25], ["O", "6h", 0.1098, 0.781, 0.25], ["O", "6h", 0.5525, 0.3987, 0.25], ["O", "12i", 0.1071, 0.8071, 0.5821], ["O", "12i", 0.118, 0.5229, 0.0927]], "relaxed_in": "r²SCAN", "starting_structure": "a calculated one from the Materials Project", "slab": {"atoms": 300, "thickness_A": 21.8, "surface_cell": {"a": 8.46, "b": 15.11, "gamma": 90.0}}}, "ground_state": {"method": "r²SCAN", "program": "dft", "energy_above_hull_meV_per_atom": 0, "magnetic_order": "none"}, "notes_on_the_results": {"notes": ["Relaxing forms new B–O bonds of 1.27 Å in place of severed ones.", "It moves O atoms by up to 1.6 Å, so the values are of a face that has rearranged, and may no longer end as it was cut.", "The face's states suggest that broken B–O bonds are left dangling, and a face that rebonds can have a far lower energy and other band edges.", "The remaining notes are on the crystal's structure and ground state.", "The crystal's relaxation began in space group P6_3 with 60 atoms in the primitive cell, and ended within 0.03 Å of the higher symmetry of space group P6_3/m."]}, "run_times": {"this_property": ["The learned potential PET-OMat, first guess at the structure, which DFT may not use (60 atoms): 16 s on 4 vCPUs (AMD EPYC).", "The learned potential PET-OMat, screening and relaxations of candidate slabs, 8 runs: from 12 s (at most 128 atoms) to 16 min (at most 200 atoms, 4 faces) on 16 vCPUs (AMD EPYC), summing to 50 min.", "r²SCAN relaxation in a fixed cell, 6 runs (4 k-points, cell with vacuum): from 33 s (120 atoms, 6 steps) to 5.9 min (300 atoms, 11 steps) on 16 vCPUs (AMD EPYC), summing to 17 min.", "r²SCAN single point, 20 runs: from 10 s (60 atoms, 36 k-points) to 8.9 min (180 atoms, 35 k-points, cell with vacuum) on 16 vCPUs (AMD EPYC), summing to 40 min.", "r²SCAN single point, 2 runs (60 atoms): 21 s (3×3×3 k-mesh) and 52 s (28 k-points) on 4 vCPUs (AMD EPYC).", "r²SCAN single point, 2 runs (300 atoms, 25 k-points, cell with vacuum): 11 to 12 min each on 32 vCPUs (AMD EPYC).", "r²SCAN single point with band energies, 4 runs: from 9 s (60 atoms, 3×3×3 k-mesh, bands at 1 k-point) to 11 min (300 atoms, 6 k-points, bands at 14 k-points, cell with vacuum) on 16 vCPUs (AMD EPYC), summing to 22 min.", "HSE06 single point with band energies (60 atoms, 3×3×3 k-mesh, bands at 1 k-point): 44 s on 32 vCPUs (AMD EPYC).", "HSE06 single point, 2 runs (cell with vacuum): 1.9 min (120 atoms, 4 k-points) and 2.8 min (180 atoms, 2 k-points) on 16 vCPUs (AMD EPYC).", "Together these used 48 vCPU-hours.", "These runs were for 7 cuts of its faces together."]}}